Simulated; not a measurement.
{"formula": "Co4Ni15Ge", "space_group": "P4/mmm", "property": "Bader charges", "method": {"name": "r²SCAN, with Bader's analysis of the density", "program": "our DFT code", "known_error": "In our tests on over 100 crystals, our DFT code's and VASP's mean charges of an element differed by 0.01 e in the median, and by about 0.3 e at most, in perchlorates, where our DFT code's match a calculation with all the electrons."}, "notes": ["A Bader charge is not an oxidation state: in a salt it's usually smaller, and in an alloy it also counts how the atoms share the space.", "Our own script averages the atoms' charges, and gives any maximum of the density on a bond between two like atoms of a non-metal or metalloid to those atoms.", "Electrons between the atoms, as in an electride, count as an atom's unless the density has a maximum there.", "The remaining notes are on the crystal's structure and ground state.", "r²SCAN puts the magnetic metals Cr, Fe and Co too low in energy beside many of their compounds, so one that has been made can seem unstable, most of all where that element is among its competing phases.", "r²SCAN can give a metal moments that are too large, or that the real one lacks, and can choose the wrong order."], "caution": "The crystal's structure or ground state is in some doubt; see the notes after the results.", "values": {"mean_charges_e": {"Co": 0.24, "Ni": -0.08, "Ge": 0.17}, "mean_basin_volumes_Å3": {"Co": 10.4, "Ni": 10.7, "Ge": 12.4}}, "structure": {"cell": {"a": 3.493, "c": 17.602}, "sites": [["Co", "2g", 0, 0, 0.2018], ["Co", "2g", 0, 0, 0.4014], ["Ni", "1c", 0.5, 0.5, 0], ["Ni", "2e", 0, 0.5, 0.5], ["Ni", "2h", 0.5, 0.5, 0.2014], ["Ni", "2h", 0.5, 0.5, 0.4001], ["Ni", "4i", 0, 0.5, 0.1023], ["Ni", "4i", 0, 0.5, 0.3014], ["Ge", "1a", 0, 0, 0]], "relaxed_in": "r²SCAN", "starting_structure": "a calculated one from the Alexandria database"}, "ground_state": {"method": "r²SCAN", "program": "our DFT code", "energy_above_hull_meV_per_atom": 30, "magnetic_order": "ferromagnetic", "kind_of_order_is_decided_in_this_method": false}, "notes_on_the_results": {"notes": ["The remaining notes are on the crystal's structure and ground state.", "The magnetic order is undecided, since the lowest states are too close to rank with confidence."]}, "run_times": {"this_property": ["Our DFT code, r²SCAN single point with Bader charges (20 atoms, 1,024 k-points, spin-polarised): 2.9 min on 4 vCPUs (AMD EPYC)."]}}